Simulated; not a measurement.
{"formula": "TlBa2CuHgO5", "space_group": "I4mm", "property": "Bader charges", "method": {"name": "r²SCAN+U (U = 3 eV on Cu), with Bader's analysis of the density", "program": "our DFT code", "known_error": "In our tests on over 100 crystals, our DFT code's and VASP's mean charges of an element differed by 0.01 e in the median, and by about 0.3 e at most, in perchlorates, where our DFT code's match a calculation with all the electrons."}, "notes": ["Sites are numbered by element in the order of the structure's list, and are given only where an element's atoms differ by 0.05 e or more.", "A Bader charge is not an oxidation state: in a salt it's usually smaller, and in an alloy it also counts how the atoms share the space.", "Our own script averages the atoms' charges, and gives any maximum of the density on a bond between two like atoms of a non-metal or metalloid to those atoms.", "Electrons between the atoms, as in an electride, count as an atom's unless the density has a maximum there.", "The values leave out spin–orbit coupling.", "The remaining notes are on the crystal's structure and ground state.", "r²SCAN+U can choose the wrong magnetic order, or give one to a crystal that really has none."], "caution": "The crystal's structure or ground state is in some doubt; see the notes after the results.", "structure": {"cell": {"a": 3.865, "c": 23.564}, "sites": [["Tl", "2a", 0, 0, 0], ["Ba", "2a", 0, 0, 0.2171], ["Ba", "2a", 0, 0, 0.3834], ["Cu", "2a", 0, 0, 0.803], ["Hg", "2a", 0, 0, 0.5938], ["O", "2a", 0, 0, 0.5085], ["O", "2a", 0, 0, 0.6775], ["O", "2a", 0, 0, 0.9083], ["O", "4b", 0, 0.5, 0.297]], "relaxed_in": "r²SCAN+U (U = 3 eV on Cu)", "starting_structure": "a calculated one from the Materials Project"}, "values": {"mean_charges_e": {"Tl": 0.82, "Ba": 1.56, "Cu": 1.16, "Hg": 0.71, "O": -1.16}, "charges_of_unlike_sites_e": {"O1": -1.02, "O2": -1.15, "O3": -1.25, "O4": -1.2}, "mean_basin_volumes_Å3": {"Tl": 25.1, "Ba": 22.9, "Cu": 9.5, "Hg": 27.3, "O": 13.6}}, "ground_state": {"method": "r²SCAN+U", "program": "our DFT code", "energy_above_hull_meV_per_atom": 78, "magnetic_order": "antiferromagnetic", "kind_of_order_is_decided_in_this_method": false}, "notes_on_the_results": {"notes": ["The remaining notes are on the crystal's structure and ground state.", "The magnetic order is undecided, since the lowest states are too close to rank with confidence.", "The crystal comes out as a metal with its U, which suits insulators: a U favours moments, and an order of charges or orbitals that would open a gap can be missed."]}, "run_times": {"this_property": ["Our DFT code, r²SCAN+U single point with Bader charges (20 atoms, 392 k-points, spin-polarised): 81 s on 16 vCPUs (AMD EPYC)."]}}